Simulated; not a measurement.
{"formula": "YMgZn", "space_group": "P-62m", "property": "pair of antisites", "of": {"defect": "Mg and Zn on each other's sites", "charge": 0}, "method": {"name": "r²SCAN supercell, relaxed in a fixed cell", "program": "dft", "known_error": "It wasn't checked against measurement; in our tests larger cells changed it by up to 0.52 eV, and may change it by more where the two atoms aren't neighbours or leave their sites."}, "notes": ["Two nearby atoms of unlike elements, from among Mg, Y and Zn, were exchanged in a supercell of 54 atoms that repeats every 11.2 Å, and all atoms were relaxed in the fixed cell.", "An element's sites are numbered in the order in which the structure lists them."], "values": {"energy_to_exchange_two_nearby_atoms_eV": 0.7}, "structure": {"cell": {"a": 7.584, "c": 4.088}, "sites": [["Y", "3f", 0.4134, 0, 0], ["Mg", "3g", 0.7541, 0, 0.5], ["Zn", "1a", 0, 0, 0], ["Zn", "2d", "1/3", "2/3", 0.5]], "relaxed_in": "r²SCAN", "starting_structure": "a calculated one from the Materials Project"}, "ground_state": {"method": "r²SCAN", "program": "dft", "energy_above_hull_meV_per_atom": 0, "magnetic_order": "none"}, "notes_on_the_results": {"notes": ["The cheapest pair that stays exchanged is Mg–Zn1 (2.77 Å), whose exchange takes 0.70 eV.", "The mean distance to the atoms that were nearest to each site goes from 2.84 to 2.76 Å with Zn on Mg's site (3 Zn and 1 Mg) and from 2.77 to 2.87 Å with Mg on Zn1's site (1 Zn and 5 Mg, which end at 2.75 to 2.96 Å).", "A learned potential (PET-OMat) gave DFT its first guesses, and found no other low minimum by pushing the atoms around this pair, leaving aside any in which it goes back. Also relaxed: Mg–Zn2 (2.92 Å), 0.13 eV higher; Mg–Y (3.29 Å), 0.60 eV higher; Mg–Y (3.41 Å), 0.72 eV higher; Y–Zn2 (5.76 Å), 2.51 eV higher; another Y–Zn2 (5.76 Å), 2.63 eV higher; Y–Zn1 (4.45 Å), 3.34 eV higher; Y–Zn2 (6.54 Å) from its first guess, 3.43 eV higher; Y–Zn2 (6.54 Å) from a pushed guess, 3.46 eV higher. Part of that comparison is only on the relaxation's coarser k-points. Y–Zn1 (3.14 Å) and Y–Zn2 (3.07 Å) don't count, since on relaxing one of the two atoms goes back to its own site."]}, "run_times": {"this_property": ["The learned potential PET-OMat, relaxations of a supercell with an antisite pair, 2 runs (54 atoms): 42 s (6 defect positions) and 58 s (4 defect positions) on 16 vCPUs (AMD EPYC).", "r²SCAN relaxation in a fixed cell, 13 runs (54 atoms, 3×3×3 k-mesh): from 56 s (4 steps) to 4.8 min (16 steps) on 16 vCPUs (AMD EPYC), summing to 27 min.", "r²SCAN single point, 5 runs: from 44 s (9 atoms, 1,050 k-points) to 4.8 min (54 atoms, 175 k-points) on 16 vCPUs (AMD EPYC), summing to 16 min.", "r²SCAN single point (9 atoms, 162 k-points): 12 s on 4 vCPUs (AMD EPYC).", "Together these used 12 vCPU-hours.", "Its runs, timed or not, include those on the perfect crystal."]}}